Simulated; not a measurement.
{"material": "amorphous Sn₅₆Ga₂₄Zn₂₀ oxide", "family": "amorphous oxide semiconductors", "design": {"base": "Sn", "second": "Ga", "second_percent": 24, "third": "Zn", "third_percent": 20, "fourth": null, "fourth_percent": 0}, "nominal_atomic_percent": {"Ga": 8.96, "O": 62.69, "Sn": 20.9, "Zn": 7.46}, "method": "One cell of this glass, which learned potentials quenched from the melt and DFT then relaxed. One cell's values scatter about the glass's. Springs kept the hot anions from pairing. So fast a quench leaves more disorder than a real glass has, and the composition may really crystallise or unmix. VASP then calculated the cells in r²SCAN+rVV10 at one k-point, without spin. A cell counts as relaxed if no force is over 0.15 eV/Å. A learned potential proposes how the ions follow a strain or a field, and directions in which it slides are pinned. That can leave one cell's modulus a fifth too high. The moduli are Voigt's averages, an upper bound. Neighbours are counted within 1.32 times the cation's usual distance to its three nearest anions, and their means are over the cations. The mean bond length averages each kind of bond's median. The formation energy is from the elements' crystals and molecules, whose runs had their own cutoff and k-meshes, with no correction. The electrons' responses are plain r²SCAN's. ε∞ is from our DFT code, by perturbation theory on a 3×3×3 mesh, with the cells as VASP had relaxed them. The ions' part of κ is VASP's, with Born charges from a finite field at one k-point. The spectrum is VASP's, of independent electrons on a 3×3×3 mesh, with the empty bands raised by HSE06's shift. Tauc's line is fitted where α is 30,000 to 200,000 per cm, and no gap is given where it ends well below the cells' lowest transitions. The index is at 633 nm, from our DFT code's ε∞, with that spectrum's dispersion.", "check_against_measurements": {"summary": "Against measurements on dense films and bulk glasses of oxides and oxynitrides, this method's mean error, and its root-mean-square error in a change, were: density 1% low and 5% (45 cases); Young's modulus 18% low and 21% (29 cases); index 1% high and 3% (34 cases); dielectric constant κ 3% low and 37% (76 cases); Tauc gap 13% low and 23% (31 cases, and 1 with no value). Over amorphous materials of all sorts, they were 1% high and 2% for 50 bond lengths, and 1% high and 13% for 53 coordination numbers. No formation energy or thermal conductivity was compared. Those cases had ε∞ from VASP's finite field at one k-point, so the index and κ with our DFT code's ε∞ haven't been compared with measurements.", "properties": {"density": {"bar": "met", "least_change_taken_as_resolved": "12%"}, "Young's modulus": {"bar": "missed, with an error in a change of 21% (23% among films), against a bar of 11% and 64% for predicting no change", "least_change_taken_as_resolved": "26%"}, "refractive index": {"bar": "missed, with an error in a change of 4.1% among films, against a bar of 3.5% and 19% for predicting no change", "least_change_taken_as_resolved": "7%"}, "dielectric constant κ": {"bar": "missed, with an error in a change of 37% (45% among films), against a bar of 15% and 90% for predicting no change", "least_change_taken_as_resolved": "57%"}, "mean bond length": {"bar": "missed, with an error in a change of 2.7% among films, against a bar of 2% and 22% for predicting no change", "least_change_taken_as_resolved": "4%"}, "mean coordination number": {"bar": "missed, with an error in a change of 13% (15% among films), against a bar of 10% and 69% for predicting no change", "least_change_taken_as_resolved": "17%"}}}, "atoms_in_the_cell": {"Ga": 10, "O": 64, "Sn": 21, "Zn": 7}, "density_g_per_cm3": 6.208, "youngs_modulus_gpa": 119.381, "mean_coordination": 5.447, "mean_bond_length_angstrom": 2.022, "formation_energy_ev_per_atom": -1.788, "static_dielectric_constant": 14.264, "refractive_index": 2.085, "bulk_modulus_gpa": 115.819, "shear_modulus_gpa": 44.941, "electronic_dielectric_constant": 4.153, "hse06_gap_between_levels_at_gamma_ev": 2.514, "failures": [], "structure_from_the_learned_potential": {"cubic_cell_side_angstrom": 10.788, "positions_angstrom": {"Ga": [[3.609, 8.889, 1.67], [3.788, 4.235, 5.233], [3.74, 2.22, 0.67], [1.479, 1.953, 5.542], [8.479, 8.428, 6.873], [4.09, 0.998, 4.004], [6.489, 6.42, 5.164], [0.214, 6.241, 9.356], [1.824, 10.653, 10.135], [6.139, 0.2, 1.169]], "O": [[2.107, 8.461, 2.492], [3.971, 7.023, 1.298], [0.66, 2.352, 3.905], [6.614, 4.507, 5.425], [4.545, 2.997, 3.963], [5.904, 8.227, 4.491], [9.738, 1.018, 2.303], [2.055, 1.632, 0.199], [8.152, 4.295, 0.272], [3.515, 0.392, 8.944], [9.668, 2.081, 10.103], [8.815, 10.015, 10.531], [4.703, 1.208, 1.86], [0.014, 1.962, 6.814], [9.88, 5.738, 2.476], [7.939, 3.522, 2.848], [7.278, 2.699, 9.076], [1.365, 7.731, 9.113], [2.143, 2.896, 8.152], [2.823, 6.129, 7.102], [9.218, 6.375, 9.504], [5.773, 1.752, 7.202], [2.994, 3.767, 1.444], [7.592, 8.534, 8.462], [1.742, 5.72, 2.977], [3.269, 1.506, 5.832], [10.406, 8.71, 7.108], [6.011, 0.877, 4.37], [3.089, 9.269, 10.677], [8.719, 4.159, 7.462], [0.19, 3.39, 1.621], [2.134, 8.022, 5.215], [8.49, 9.93, 5.742], [4.632, 2.714, 9.935], [9.904, 8.064, 0.88], [2.344, 0.567, 3.057], [7.313, 7.223, 0.943], [5.753, 4.687, 1.441], [0.661, 0.168, 8.737], [4.385, 5.664, 4.18], [0.287, 6.069, 7.356], [7.687, 9.94, 2.232], [8.118, 6.93, 5.952], [5.296, 9.395, 1.808], [10.586, 8.888, 3.281], [0.393, 4.373, 9.485], [8.463, 0.539, 7.789], [3.729, 9.907, 4.351], [4.515, 3.998, 6.993], [1.97, 3.934, 5.396], [4.721, 7.653, 9.284], [1.246, 6.338, 0.404], [6.225, 4.985, 8.779], [7.786, 2.209, 5.654], [6.142, 10.526, 10.035], [5.605, 9.826, 6.904], [0.874, 0.021, 5.494], [3.414, 5.349, 9.701], [3.231, 8.928, 7.412], [5.293, 6.924, 6.53], [9.93, 4.546, 4.964], [7.214, 1.663, 0.684], [0.727, 10.452, 0.921], [7.136, 6.437, 3.373]], "Sn": [[10.33, 10.735, 7.041], [6.971, 0.375, 6.188], [0.482, 7.195, 2.124], [6.251, 3.739, 10.484], [6.719, 8.281, 2.663], [4.54, 5.878, 8.097], [4.777, 9.613, 8.79], [3.911, 5.292, 2.306], [1.518, 7.728, 7.092], [9.67, 9.928, 1.651], [6.782, 3.591, 7.281], [7.93, 5.384, 1.92], [0.418, 4.315, 3.522], [6.582, 2.875, 4.111], [1.624, 9.635, 4.077], [4.315, 8.587, 5.733], [2.947, 7.175, 10.288], [0.902, 1.478, 1.981], [3.855, 2.034, 7.8], [8.401, 8.023, 10.183], [8.024, 0.894, 9.698]], "Zn": [[9.498, 3.008, 5.949], [8.975, 2.543, 1.297], [9.199, 4.015, 9.375], [1.444, 4.283, 0.321], [9.442, 5.699, 6.438], [0.523, 2.187, 8.979], [1.645, 4.575, 7.334]]}}, "structure_relaxed_by_dft": {"cubic_cell_side_angstrom": 10.771, "positions_angstrom": {"Ga": [[3.598, 8.9, 1.699], [3.779, 4.249, 5.248], [3.733, 2.216, 0.666], [1.485, 1.952, 5.541], [8.454, 8.42, 6.862], [4.077, 1.0, 3.972], [6.464, 6.405, 5.155], [0.219, 6.244, 9.352], [1.827, 10.623, 10.112], [6.137, 0.204, 1.18]], "O": [[2.079, 8.441, 2.485], [3.974, 7.016, 1.327], [0.668, 2.345, 3.895], [6.591, 4.492, 5.416], [4.531, 3.02, 3.948], [5.904, 8.233, 4.486], [9.719, 1.017, 2.299], [2.043, 1.637, 0.182], [8.148, 4.297, 0.261], [3.515, 0.375, 8.926], [9.654, 2.073, 10.089], [8.797, 10.004, 10.517], [4.684, 1.2, 1.872], [0.016, 1.958, 6.809], [9.857, 5.722, 2.466], [7.934, 3.525, 2.846], [7.263, 2.683, 9.049], [1.384, 7.733, 9.107], [2.145, 2.87, 8.129], [2.819, 6.104, 7.098], [9.198, 6.368, 9.475], [5.773, 1.75, 7.17], [2.993, 3.758, 1.459], [7.55, 8.523, 8.454], [1.739, 5.714, 2.992], [3.279, 1.493, 5.813], [10.384, 8.694, 7.112], [6.0, 0.874, 4.339], [3.093, 9.261, 10.679], [8.704, 4.159, 7.446], [0.199, 3.392, 1.608], [2.122, 8.003, 5.206], [8.481, 9.915, 5.707], [4.627, 2.699, 9.908], [9.898, 8.048, 0.863], [2.33, 0.555, 3.037], [7.295, 7.223, 0.935], [5.748, 4.678, 1.441], [0.662, 0.152, 8.716], [4.388, 5.69, 4.197], [0.285, 6.068, 7.348], [7.681, 9.93, 2.234], [8.097, 6.92, 5.936], [5.297, 9.379, 1.797], [10.546, 8.865, 3.288], [0.408, 4.364, 9.447], [8.448, 0.519, 7.77], [3.72, 9.877, 4.321], [4.511, 3.99, 7.002], [1.957, 3.933, 5.396], [4.723, 7.638, 9.287], [1.243, 6.325, 0.407], [6.215, 4.975, 8.783], [7.784, 2.202, 5.625], [6.131, 10.527, 10.021], [5.599, 9.817, 6.882], [0.873, 0.013, 5.488], [3.402, 5.336, 9.713], [3.23, 8.913, 7.399], [5.283, 6.914, 6.535], [9.905, 4.55, 4.948], [7.183, 1.694, 0.686], [0.721, 10.436, 0.912], [7.122, 6.426, 3.366]], "Sn": [[10.313, 10.717, 7.027], [6.964, 0.376, 6.154], [0.469, 7.175, 2.124], [6.253, 3.71, 10.475], [6.706, 8.27, 2.66], [4.532, 5.869, 8.105], [4.79, 9.589, 8.772], [3.917, 5.279, 2.325], [1.522, 7.711, 7.084], [9.66, 9.91, 1.648], [6.771, 3.591, 7.271], [7.912, 5.379, 1.91], [0.414, 4.307, 3.515], [6.571, 2.872, 4.097], [1.609, 9.612, 4.07], [4.311, 8.573, 5.72], [2.954, 7.173, 10.301], [0.895, 1.481, 1.966], [3.863, 2.016, 7.789], [8.382, 8.013, 10.163], [8.007, 0.892, 9.68]], "Zn": [[9.489, 3.009, 5.941], [8.965, 2.55, 1.295], [9.197, 4.022, 9.352], [1.469, 4.272, 0.295], [9.427, 5.7, 6.426], [0.529, 2.178, 8.977], [1.621, 4.556, 7.341]]}}, "run_times": ["r²SCAN response to a field in our DFT code, 4 runs (99 to 102 atoms): 26 to 31 s each on one H100."]}